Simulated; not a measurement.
{"formula": "Sc3ZrBi2", "space_group": "P-4m2", "property": "orbital make-up of the electronic states", "method": {"name": "r²SCAN, with Löwdin's projections of the states", "program": "our DFT code", "known_error": "In our tests on 61 crystals, our DFT code and VASP agreed within 0.05 eV on a centre and 1 point on a share nine times in ten, but another choice of orbitals often changes a share by 10 to 60% of itself, and typically moves a centre by 0.1 eV, or by 0.3 for an early metal's d and 0.7 for a metal's p."}, "notes": ["Our DFT code projects the states on free atoms' orbitals, made orthogonal by Löwdin's method, and our own script averages over energy, so counts and shares are approximate.", "A shell's centre is the mean energy of the middle 80% of its filled states, over all its element's atoms, and its marks are the means around their 10% and 90% points. Its count includes its share of the bonds, so a formally empty shell has one too.", "Energies are from the Fermi level, and states are counted down to −17 eV. A shell may have gaps between its marks, so its centre is a mean and needn't be a level. Weight in a distant band can pull a mark far out, and the centre too.", "Densities of states are of both spins, and are converged to about 5%, except beside narrow peaks and in dips. Those at the Fermi level are averaged over about 0.1 eV, so beside a steep edge they take in its tail.", "The rest of the states lies in shells that aren't named, such as most elements' outer s, or in no orbital, as between the atoms. Most metals' empty p shells aren't projected on, so their neighbours' counts and shares take in part of that weight.", "The d shell of Sc is wide enough to take in part of the neighbours' states, so its weight in the filled states and at the Fermi level can be too high.", "These states are calculated without spin–orbit coupling, which would split Bi 6p.", "The remaining notes are on the crystal's structure and ground state.", "r²SCAN can give a metal moments that are too large, or that the real one lacks, and can choose the wrong order."], "caution": "The crystal's structure or ground state is in some doubt; see the notes after the results.", "values": {"filled_shells": {"Sc 3d": {"electrons_per_atom": 1.9, "centre_eV": -1.64, "lower_mark_eV": -4.9, "upper_mark_eV": -0.2}, "Zr 4d": {"electrons_per_atom": 3.3, "centre_eV": -1.65, "lower_mark_eV": -4.2, "upper_mark_eV": -0.4}, "Bi 6s": {"electrons_per_atom": 1.6, "centre_eV": -11.77, "lower_mark_eV": -12.1, "upper_mark_eV": -10.7}, "Bi 6p": {"electrons_per_atom": 3.9, "centre_eV": -3.43, "lower_mark_eV": -4.8, "upper_mark_eV": -2.1}}, "states_at_the_fermi_level_per_eV_per_atom": 0.81, "mean_states_per_eV_per_atom_in_ranges_from_the_fermi_level": {"−1.5 to 0 eV": 0.76, "−0.3 to 0 eV": 0.75, "0 to 0.3 eV": 0.84, "0 to 1.5 eV": 1.02}, "shares_at_the_fermi_level_percent": {"Sc 3d": 68, "Zr 4d": 23, "Bi 6p": 2, "the rest": 6}, "states_at_the_fermi_level_per_eV_per_atom_of_its_element": {"Sc 3d": 1.11, "Zr 4d": 1.15, "Bi 6s": 0.005, "Bi 6p": 0.052}}, "structure": {"cell": {"a": 4.291, "c": 7.983}, "sites": [["Sc", "1a", 0, 0, 0], ["Sc", "2g", 0, 0.5, 0.3402], ["Zr", "1b", 0.5, 0.5, 0], ["Bi", "2g", 0, 0.5, 0.7159]], "relaxed_in": "r²SCAN", "starting_structure": "a calculated one from the Alexandria database"}, "ground_state": {"method": "r²SCAN", "program": "our DFT code", "energy_above_hull_meV_per_atom": 20, "magnetic_order": "antiferromagnetic", "kind_of_order_is_decided_in_this_method": false}, "notes_on_the_results": {"notes": ["Within 1.5 eV of the Fermi level the density of states, per eV and atom and averaged over about 0.1 eV, is highest (1.58) at −1.15 eV. It stays above half of that from −1.38 to −0.93 eV. Within 1.5 eV of the Fermi level it is lowest (0.33) at −0.65 eV.", "The remaining notes are on the crystal's structure and ground state.", "The magnetic order is undecided, since the lowest states are too close to rank with confidence."]}, "run_times": {"this_property": ["Our DFT code, r²SCAN single point with density of states, 2 runs (12 atoms, 192 k-points, 1,125-point k-mesh for the density of states, spin-polarised): 70 to 73 s each on 16 vCPUs (AMD EPYC)."]}}